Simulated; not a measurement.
{"reaction": "[SnCl₂(OH)₃(H₂O)]⁻ + 2 H⁺ + 2 e⁻ ⇌ [SnCl₂(OH)]⁻ + 3 H₂O", "what": "Reduction of Sn(IV) with 2 × chloride, at a net charge of −1, to Sn(II), with a proton for each electron", "ligand": {"name": "chloride", "as_a_neutral_molecule": "HCl", "SMILES_without_its_movable_protons,_and_with_its_donors_numbered": "[Cl-:1]"}, "about": "An equilibrium in water at 25 °C and infinite dilution, of the sort that decides what wet etches, cleans and polishes dissolve and keep in solution. A complex here has one central atom, and is given in its lowest form found, with whatever number of bound waters that has. Ions and ligands are crossed to fill series, so many of these species would really precipitate, polymerise or react further, or form too slowly to be seen, and none of that is considered.", "series": ["Reduction of M(IV) with 2 × chloride, at a net charge of −1, to M(II), with a proton for each electron", "Reduction of Sn(IV) with 2 × L, at a net charge of −1, to Sn(II), with a proton for each electron", "Reduction of Sn(IV) with n × chloride, at a net charge of −1, to Sn(II), with a proton for each electron", "Reduction of Sn(IV) with 2 × chloride, at a net charge of q, to Sn(II), with a proton for each electron"], "method": {"solvent": "There are two models of the water, both inside a continuum. The fuller one gives each solute 12 explicit outer waters, beyond any that are bound to its centre. The other has no outer waters. The continuum has no hydrogen bonds, and hydrates small or highly charged ions too weakly, so without outer waters a reaction that neutralises charge is often too favourable by many powers of ten.", "structures": "The learned potential OrbMol-v2, with a cheap continuum and corrections from DFT, searched the number of bound waters, the donors, the protons' places, the shape and the conformation. The lowest forms were then relaxed in B3LYP-D4 by PySCF, in C-PCM water with SMD's radii, with def2-SVP on H to F, def2-TZVP on heavier atoms (less the main groups' f functions), and diffuse functions on N, chalcogens and halogens. They were ranked by their free energy in ωB97M-V, the main method, less 8 kJ/mol for each bound water, which is our estimate of its gain from outer waters. The lowest was given outer waters, as were any close second and any likely form with one or two more bound waters, which may last only among outer ones. The lowest of those was then taken, by that method and the potential's vibrations, or by DFT's own where those were in doubt. It's used in every method. The model with no outer waters uses the form from which that cluster was begun, which needn't be its own lowest. Except under its clusters, a species is described below as it is with no outer waters.", "outer_waters": "The learned potential searched about 250 arrangements of the outer waters on that form, and B3LYP-D4 relaxed the whole of the likeliest cluster in which the solute keeps its protons and ligands. Its vibrations are from one-sided differences of DFT's forces, less the potential's estimate of their anharmonic error. A solute X has the chemical potential of X(H₂O)₁₂, less that of (H₂O)₁₂ at a twelfth of the liquid's concentration. One minimum so stands for the liquid's many arrangements. Bound waters may come off as it relaxes, which leaves more than 12 outer ones, and those further ones are subtracted at water's own chemical potential. The solute's conformation isn't searched again among the waters, so it may keep an inner hydrogen bond that they would really open. A free ligand, or an ion with only water's ligands, usually has the mean of two or three independent searches. Any CCSD(T) value with outer waters is ωB97M-V's, plus what CCSD(T) changes in the reaction without them, in which each proton is for this counted as H₃O⁺ less H₂O. There is none if a species has another form among the waters.", "free_energies": "All methods share the terms for nuclear motion: a rigid rotor with B3LYP-D4's unscaled harmonic vibrations, from differences of its forces, with Grimme's free-rotor entropy for modes under about 100 cm⁻¹. Small imaginary wavenumbers, which waters' nearly free turns often give, count as real. The terms include the spin's multiplicity and the symmetry number, which for a complex and its clusters is that of its donors on the nearest ideal polyhedron, halved if it's chiral and its ligand isn't. A linear complex has the whole molecule's, if that is larger. Other forms, conformers and orbital degeneracy aren't counted. Solutes are at 1 mol/L, and water is the pure liquid.", "energies": "Final energies are single points by PySCF, in the def2-TZVPD basis with density fitting, in SMD's continuum of water at 25 °C, with SMD18's radii for Br and I and at least 2 Å for each metal. Elements past Kr have def2's scalar-relativistic core potentials, and there is no other relativity, no spin–orbit coupling and no counterpoise correction. The second continuum is C-PCM, with 1.2 times the van der Waals radii (1.32 Å for H, and at least 2.4 Å for metals) and no surface tensions. The values in a vacuum are on the same structures. There most ions with two or more negative charges don't bind their last electrons, which only the basis holds in. CCSD(T) is a composite estimate of its basis limit in a vacuum, with ωB97M-V's solvation energy added: Hartree–Fock in quadruple zeta, MP2's correlation extrapolated from triple and quadruple zeta (both by PySCF), and Psi4's DLPNO-CCSD(T) less its local MP2 in triple zeta, with its normal cut-offs, but for a tight one on pairs and looser ones on triples. The bases are jun-cc-pV(n+d)Z for H, B to F and Al to Cl, cc-pwCVnZ for the d block, and aug-cc-pwCVnZ less its highest diffuse shell for the heavier p block, with core potentials from Cu on. The d block's outer cores and the heavier p block's d shells are correlated, and other cores are frozen. On 14 small reactions of ours, the local approximation was 0.014 eV (0.6% of their mean size) from canonical CCSD(T) on average, and at most 0.04 eV (3%), and bound every complex a little too weakly.", "water": "With outer waters, a water molecule's chemical potential is the step from (H₂O)₁₂ to (H₂O)₁₃, by the means of about 16 searches of each. Without them, it's that of one molecule in the continuum, at 55.34 mol/L.", "electrons": "The electron is at the standard hydrogen electrode, with H₂ gas at 1 bar calculated in the same method.", "properties": "Charges, spins and Wiberg's bond orders are of ωB97M-V's orbitals in SMD, in intrinsic atomic orbitals that are built on the free atoms' Hartree–Fock orbitals. The frontier levels are that calculation's too, where the lowest empty one is often a diffuse state, and the dipole is about the centre of mass.", "tests": "Of 464 species that were searched again with twice the starts, 13 came out over 14 kJ/mol lower with outer waters, which is 2.5 powers of ten in a constant, and 13 as much higher. The largest fall was 25 kJ/mol. Of 925 searches of outer waters on ions that had several, 1 ended over 25 kJ/mol above their middle one, or the lower of two. Such a stray is left out, but wouldn't be noticed in a complex with a ligand, which nearly always has only one. In 189 reactions with no outer waters, ωB97M-V/def2-QZVPPD was 2.9 kJ/mol from the main method on average (4.2% of their free energies' mean size). In 189 reactions with no outer waters, ωB97M-V by Psi4 was 0.9 kJ/mol from the main method on average (1.3% of their free energies' mean size).", "runs": "The runs below include those on rival forms, whose warnings needn't apply to the forms that are used."}, "results": [{"model": "with 12 outer waters", "equation": "[SnCl₂(OH)₃(H₂O)]⁻ + 2 H⁺ + 2 e⁻ ⇌ [SnCl₂(OH)]⁻ + 3 H₂O", "known_error": "Against 76 potentials that were measured, or follow from measured constants, ωB97M-V's values with 12 outer waters were 0.20 V off on average (34% of their mean size), with a mean error of +0.12. The other methods' average misses were: PBE0-D3(BJ) 0.19, r²SCAN-D4 0.31, CCSD(T) 0.08 (on 12). Between like-charged cases that differ only in the ion or the ligand, the 104 changes were off by 35% of their measured mean size, and 96% of the 83 of 0.2 V or more had the right sign. Within one oxidation state, the 46 changes were off by 14% of their measured mean size, and 100% of the 35 of 0.2 V or more had the right sign. The check of ωB97M-V, whose marks were 0.3 V, 50% and 85%, was passed. For the 6 with this case's charges, the mean error was +0.17, with a standard deviation of 0.39. For the 4 with this ion, the mean error was −0.08. For the 6 with this ligand, the mean error was +0.02, with a standard deviation of 0.19.", "scatter": "Independent searches of one solute's outer waters scatter by about 6 kJ/mol, which here is a standard deviation of about 0.04 in the value.", "standard potential against the hydrogen electrode, in V": {"ωB97M-V": 0.15, "PBE0-D3(BJ)": 0.3, "r²SCAN-D4": 0.1, "CCSD(T)": 0.14}, "agreement": "The 4 methods agree in sign, and span 0.20, or 133% of ωB97M-V's value. They share the structures and the model of the water, whose errors aren't in that spread."}, {"model": "with no outer waters", "equation": "[SnCl₂(OH)₃(H₂O)]⁻ + 2 H⁺ + 2 e⁻ ⇌ [SnCl₂(OH)]⁻ + 3 H₂O", "known_error": "Against 76 potentials that were measured, or follow from measured constants, ωB97M-V's values with no outer waters were 0.47 V off on average (83% of their mean size), with a mean error of +0.43. The other methods' average misses were: PBE0-D3(BJ) 0.36, r²SCAN-D4 0.27, LC-ωPBE-D3(BJ) 0.44, CCSD(T) 0.29 (on 12). Between like-charged cases that differ only in the ion or the ligand, the 104 changes were off by 29% of their measured mean size, and 99% of the 83 of 0.2 V or more had the right sign. Within one oxidation state, the 46 changes were off by 18% of their measured mean size, and 100% of the 35 of 0.2 V or more had the right sign. The check of ωB97M-V, whose marks were 0.3 V, 50% and 85%, was missed. For the 6 with this case's charges, the mean error was +0.29, with a standard deviation of 0.45. For the 4 with this ion, the mean error was +0.70. For the 6 with this ligand, the mean error was +0.51, with a standard deviation of 0.38.", "standard potential against the hydrogen electrode, in V": {"ωB97M-V": 0.39, "PBE0-D3(BJ)": 0.47, "r²SCAN-D4": 0.29, "LC-ωPBE-D3(BJ)": 0.31, "CCSD(T)": 0.37}, "agreement": "The 5 methods agree in sign, and span 0.18, or 46% of ωB97M-V's value. They share the structures and the model of the water, whose errors aren't in that spread.", "in_another_continuum": {"ωB97M-V in C-PCM": 0.4}}], "change_per_unit_of_pH_V": -0.059, "free_energy's_parts_kJ_per_mol, with H₂ as the reductant": {"ωB97M-V energy in a vacuum": -16.5, "ωB97M-V SMD solvation": -22.4, "B3LYP-D4 nuclear motion, with spin and symmetry": -36.1, "total with no outer waters": -75.0, "ωB97M-V change to the model with outer waters": 45.3, "total with 12 outer waters": -29.7}, "species": [{"species": "[SnCl₂(OH)₃(H₂O)]⁻", "spin": "singlet", "coordination_number": 6, "shape": "octahedral", "opposite_each_other": ["Cl and H₂O", "Cl and OH", "OH and OH"], "bonds_to_the_centre": [{"donor": "Cl", "B3LYP-D4_lengths_Å": [2.466, 2.514], "ωB97M-V_bond_orders": [0.61, 0.56]}, {"donor": "OH", "B3LYP-D4_lengths_Å": [2.034, 2.037, 2.039], "ωB97M-V_bond_orders": [0.58, 0.57, 0.58]}, {"donor": "H₂O", "B3LYP-D4_lengths_Å": [2.356], "ωB97M-V_bond_orders": [0.23]}], "ωB97M-V_charges_e": {"Sn": 1.72, "Cl, on average": -0.56, "OH, on average": -0.58, "H₂O": 0.15}, "most_positive_proton": {"on": "O", "ωB97M-V_charge_e": 0.434, "B3LYP-D4_bond_length_Å": 0.972}, "ωB97M-V_levels_eV": {"highest filled": -10.151, "lowest empty": 0.227}, "ωB97M-V_dipole_D": 8.08, "ωB97M-V_SMD_solvation_energy_kJ_per_mol": -288.7, "CCSD_T1_diagnostic": 0.0136, "B3LYP-D4_zero_point_energy_kJ_per_mol": 171.2, "symmetry_number": 1, "searched": {"relaxations by the learned potential": 264, "constitutions ranked by DFT": 8, "forms that DFT began to relax": 7}, "other_forms": [{"form": "[SnCl₂(OH)₃]⁻", "spin": "singlet", "shape": "trigonal bipyramidal", "donors": {"Cl": 2, "OH": 3}, "free_energy_above_it_with_no_outer_waters_kJ_per_mol": {"ωB97M-V": -0.9, "PBE0-D3(BJ)": -6.0, "r²SCAN-D4": 1.5, "LC-ωPBE-D3(BJ)": -5.2}}], "B3LYP-D4_harmonic_wavenumbers_cm⁻¹": "81 98 107 115 152 155 168 172 187 196 209 224 231 240 258 274 484 515 536 544 620 830 860 875 1567 3733 3784 3790 3799 3812", "B3LYP-D4_atoms_Å": "Sn 0.000 0.000 0.000; Cl -1.989 1.120 1.054; Cl -1.105 -2.203 -0.056; O 1.773 -0.625 -0.784; O -0.615 0.636 -1.837; O 1.008 2.129 0.062; O 0.867 -0.187 1.830; H 1.709 -0.678 -1.750; H -1.546 0.907 -1.802; H 1.151 2.470 0.961; H 0.212 -0.010 2.523; H 0.507 2.820 -0.405", "forms_compared_with_outer_waters": {"about": "Each is from its own search, and as DFT left it. Their free energies are by ωB97M-V and the learned potential's vibrations, and are unsure by about 10 kJ/mol. ", "forms": [{"form": "[SnCl₂(OH)₃(H₂O)]⁻", "spin": "singlet", "shape": "octahedral", "donors": {"Cl": 2, "OH": 3, "H₂O": 1}, "free_energy_kJ_per_mol": 0}, {"form": "[SnCl₂(OH)₃]⁻", "spin": "singlet", "shape": "trigonal bipyramidal", "donors": {"Cl": 2, "OH": 3}, "free_energy_kJ_per_mol": 29}]}, "its_clusters_with_outer_waters": [{"hydrogen_bonds_given_to_the_outer_waters": 5, "hydrogen_bonds_taken_from_them": 7, "ωB97M-V_charge_on_them_e": -0.16, "B3LYP-D4_bonds_to_the_centre_Å": {"Cl": [2.469, 2.547], "OH": [2.045, 2.047, 2.049], "H₂O": [2.224]}, "ωB97M-V_chemical_potential_less_that_with_no_outer_waters_kJ_per_mol": -13.2}], "the_first_cluster's_B3LYP-D4_atoms_Å": "Sn 0.000 0.000 0.000; Cl -2.290 -0.038 1.115; Cl 0.029 -2.465 -0.137; O 1.880 0.166 -0.787; O -0.866 0.229 -1.841; O -0.208 2.211 0.121; O 0.881 0.050 1.850; H 1.938 -0.075 -1.738; H -1.752 0.644 -1.776; H -0.022 2.651 0.996; H 0.265 0.338 2.556; H 0.317 2.715 -0.567; O 0.397 3.367 2.478; H 0.420 4.333 2.548; H 1.343 3.051 2.469; O 3.368 2.348 -0.456; H 4.292 2.013 -0.483; H 2.812 1.529 -0.590; O 0.874 6.208 -2.240; H 0.054 6.449 -1.785; H 0.990 5.247 -2.052; O 2.325 -0.324 -3.526; H 1.926 -1.145 -3.852; H 1.677 0.382 -3.754; O 5.766 0.942 -0.152; H 6.287 0.703 -0.932; H 5.203 0.145 0.037; O 2.719 2.060 2.237; H 2.138 1.271 2.097; H 3.032 2.270 1.326; O 1.219 3.516 -1.727; H 1.011 2.932 -2.499; H 2.120 3.257 -1.429; O 0.464 1.679 -3.599; H -0.114 1.912 -4.340; H -0.097 1.146 -2.956; O -3.424 1.485 -1.503; H -3.288 2.446 -1.496; H -3.366 1.225 -0.565; O -0.882 1.276 3.788; H -0.526 2.120 3.431; H -1.630 1.063 3.203; O 4.025 -1.118 0.271; H 3.745 -1.334 1.189; H 3.219 -0.689 -0.117; O 2.793 -1.632 2.735; H 3.195 -1.180 3.492; H 2.050 -1.037 2.447"}, {"species": "[SnCl₂(OH)]⁻", "spin": "singlet", "coordination_number": 3, "shape": "trigonal pyramidal", "bonds_to_the_centre": [{"donor": "Cl", "B3LYP-D4_lengths_Å": [2.583, 2.584], "ωB97M-V_bond_orders": [0.61, 0.61]}, {"donor": "OH", "B3LYP-D4_lengths_Å": [2.096], "ωB97M-V_bond_orders": [0.62]}], "ωB97M-V_charges_e": {"Sn": 0.87, "Cl, on average": -0.62, "OH": -0.63}, "most_positive_proton": {"on": "O", "ωB97M-V_charge_e": 0.37, "B3LYP-D4_bond_length_Å": 0.971}, "ωB97M-V_levels_eV": {"highest filled": -8.642, "lowest empty": 0.825}, "ωB97M-V_dipole_D": 4.88, "ωB97M-V_SMD_solvation_energy_kJ_per_mol": -218.7, "CCSD_T1_diagnostic": 0.0144, "B3LYP-D4_zero_point_energy_kJ_per_mol": 35.0, "symmetry_number": 1, "searched": {"relaxations by the learned potential": 264, "constitutions ranked by DFT": 9, "forms that DFT began to relax": 8}, "other_forms": [{"form": "[SnCl₂(OH)(H₂O)]⁻", "spin": "singlet", "shape": "seesaw", "donors": {"Cl": 2, "H₂O": 1, "OH": 1}, "free_energy_above_it_with_no_outer_waters_kJ_per_mol": {"ωB97M-V": 33.4, "PBE0-D3(BJ)": 35.8, "r²SCAN-D4": 32.3, "LC-ωPBE-D3(BJ)": 38.9}}], "B3LYP-D4_harmonic_wavenumbers_cm⁻¹": "81 92 136 181 210 222 442 711 3778", "B3LYP-D4_atoms_Å": "Sn 0.000 0.000 0.000; Cl -0.898 2.423 0.037; Cl 2.305 0.710 -0.926; O -0.792 -0.398 -1.899; H -0.636 0.312 -2.542", "forms_compared_with_outer_waters": {"about": "Each is from its own search, and as DFT left it. Their free energies are by ωB97M-V and the learned potential's vibrations, and are unsure by about 10 kJ/mol. ", "forms": [{"form": "[SnCl₂(OH)]⁻", "spin": "singlet", "shape": "trigonal pyramidal", "donors": {"Cl": 2, "OH": 1}, "free_energy_kJ_per_mol": 0}, {"form": "[SnCl₂(OH)(H₂O)]⁻", "spin": "singlet", "shape": "seesaw", "donors": {"Cl": 2, "OH": 1, "H₂O": 1}, "free_energy_kJ_per_mol": 16}]}, "its_clusters_with_outer_waters": [{"hydrogen_bonds_given_to_the_outer_waters": 0, "hydrogen_bonds_taken_from_them": 5, "ωB97M-V_charge_on_them_e": -0.31, "B3LYP-D4_bonds_to_the_centre_Å": {"Cl": [2.585, 2.626], "OH": [2.111]}, "ωB97M-V_chemical_potential_less_that_with_no_outer_waters_kJ_per_mol": 5.0}], "the_first_cluster's_B3LYP-D4_atoms_Å": "Sn 0.000 0.000 0.000; Cl -0.296 2.461 -0.867; Cl 2.308 -0.239 -1.140; O -1.019 -0.750 -1.689; H -0.740 -0.335 -2.522; O -3.338 -2.040 -4.716; H -3.188 -1.063 -4.660; H -4.079 -2.201 -4.084; O -3.572 -4.293 -1.432; H -2.764 -3.925 -1.871; H -3.418 -4.177 -0.482; O -3.106 0.671 -4.329; H -3.376 0.536 -3.391; H -2.181 1.013 -4.269; O 0.471 -2.831 -4.787; H -0.149 -2.815 -5.552; H -0.125 -3.026 -4.029; O -0.534 1.682 -4.096; H 0.141 0.965 -4.190; H -0.449 1.979 -3.171; O -1.578 -2.873 -6.690; H -2.287 -2.627 -6.053; H -1.581 -2.162 -7.350; O -3.639 -0.035 -1.688; H -3.690 0.762 -1.114; H -2.691 -0.328 -1.628; O -1.532 -3.115 -2.851; H -1.313 -2.301 -2.323; H -2.145 -2.772 -3.543; O 3.414 0.408 -5.906; H 4.018 -0.348 -5.946; H 2.689 0.115 -5.303; O 1.349 -0.323 -4.228; H 1.016 -1.237 -4.437; H 1.669 -0.367 -3.304; O -5.116 -2.241 -2.565; H -4.671 -2.988 -2.104; H -4.698 -1.439 -2.176; O -3.462 2.273 -0.121; H -3.946 3.028 -0.491; H -2.524 2.456 -0.328"}], "run_times": ["a search by a learned potential (OrbMol-v2, with a cheap continuum), with single points by B3LYP-D4 in C-PCM water in PySCF, 3 runs (3 to 12 atoms): 18 to 61 s each on 8 vCPUs (AMD EPYC, Intel Xeon).", "relaxation of the likeliest forms by B3LYP-D4 in C-PCM water, in PySCF, 3 runs (11 to 12 atoms): 58 to 299 s each on 8 vCPUs (AMD EPYC, Intel Xeon).", "a search by a learned potential (OrbMol-v2, with a cheap continuum), with single points and forces by B3LYP-D4 in C-PCM water in PySCF, 2 runs (11 to 12 atoms): 136 to 144 s each on 8 vCPUs (AMD EPYC).", "relaxation of the likeliest forms by B3LYP-D4 in C-PCM water, in PySCF, 2 runs (3 to 8 atoms): 17 to 104 s each on 4 vCPUs (AMD EPYC, Intel Xeon).", "vibrations by B3LYP-D4 in C-PCM water, in PySCF, 5 runs (2 to 9 atoms): 5 to 225 s each on 4 vCPUs (AMD EPYC, Intel Xeon).", "def2-TZVPD single points in PySCF, in four functionals in SMD water, and in ωB97M-V also in C-PCM and a vacuum, 11 runs (2 to 12 atoms): 5 to 206 s each on 4 vCPUs (AMD EPYC, Intel Xeon).", "vibrations by B3LYP-D4 in C-PCM water, in PySCF (12 atoms): 264 s on 16 vCPUs (Intel Xeon).", "a search of outer waters by a learned potential (OrbMol-v2, with a cheap continuum), 4 runs (41 to 48 atoms): 466 to 775 s each on 32 vCPUs (AMD EPYC, Intel Xeon).", "relaxation with outer waters by B3LYP-D4 in C-PCM water, in PySCF, 4 runs (41 to 48 atoms): 597 to 818 s each on 16 vCPUs (AMD EPYC).", "def2-TZVPD single points in PySCF, in three functionals in SMD water, 4 runs (41 to 48 atoms): 523 to 1,095 s each on 16 vCPUs (AMD EPYC, Intel Xeon).", "vibrations with outer waters by B3LYP-D4 in C-PCM water, in PySCF, 3 runs (41 to 48 atoms): 1,115 to 1,642 s each on 32 vCPUs (AMD EPYC).", "a search for forms with more bound waters by a learned potential (OrbMol-v2, with a cheap continuum), with single points by B3LYP-D4 in C-PCM water in PySCF (11 atoms): 44 s on 8 vCPUs (AMD EPYC).", "relaxation by B3LYP-D4 in C-PCM water, in PySCF (2 atoms): 17 s on 4 vCPUs (AMD EPYC)."]}